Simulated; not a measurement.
{"formula": "SrY2O4", "space_group": "Fd-3m", "property": "point defect", "of": {"defect": "Y on Sr's site"}, "method": {"name": "HSE06 supercell at one k-point, with the atoms held where r²SCAN left them after a search in PBEsol, and corrected for its size", "program": "VASP 6.6.1, with our DFT code for the band gap and the permittivities, and pydefect 0.10.1 for the correction"}, "notes": ["Charges from +1 to −1 were calculated, in a supercell of 56 atoms whose images lie 9.8 Å apart. There, at one mean-value k-point, away from Γ, VASP relaxed nine defect structures with PBEsol, and then, with r²SCAN, the best at each charge that the defect held. A relaxation stops, often at its first step in the second functional, once it is predicted to gain under 4 meV more in the first or 8 meV in the second, and that gain is counted. One that runs out of steps may have up to 50 meV left. The size correction (after Kumagai and Oba) uses a static permittivity of 13.0.", "Only the nearest neighbours are listed, so longer bonds may be left out.", "The remaining notes are on the crystal's structure and ground state.", "The gap in r²SCAN is typically 20 to 30% too narrow, by our tests."], "caution": "Some of these results are doubtful; see the notes after them.", "structure": {"origin_choice": 2, "cell": {"a": 9.78}, "sites": [["Sr", "8a", 0.125, 0.125, 0.125], ["Y", "16d", 0.5, 0.5, 0.5], ["O", "32e", 0.2669, 0.2669, 0.2669]], "relaxed_in": "r²SCAN", "starting_structure": "a calculated one from the Open Quantum Materials Database"}, "values": {"host_band_gap_eV": 5.28, "stable_charges": [1, 0], "further_charges_may_be_stable": true, "transition_levels": [{"charges": "+1/0", "above_valence_band_eV": 5.24, "below_conduction_band_eV": 0.04, "kind": "shallow donor"}]}, "ground_state": {"method": "r²SCAN", "program": "our DFT code", "energy_above_hull_meV_per_atom": 26, "magnetic_order": "none"}, "notes_on_the_results": {"notes": ["VASP then ran HSE06 on two of the defect's structures and on the perfect cell, with the atoms held. Those are the states that were stable in r²SCAN or might become so, and the hybrid hasn't tested any other charge. The valence-band top is the perfect cell's highest level, moved by r²SCAN's step from its k-point to the true top, and the gap of 5.3 eV is HSE06's by our DFT code.", "As the Fermi level rises through the gap, the defect's charge goes from +1 to 0. (+1/0) is shallow: no deeper state of its electron was found, and a hydrogen-like model with a calculated band mass of 0.47 free-electron masses binds it by roughly 0.038 eV. No negative state was found to be stable in the gap (but no starting structure put a second electron into the first one's distortion).", "Counting from the valence-band top, the study from r²SCAN's energies, in the same gap, has (+1/0) at 5.00 eV. That study's energy at a charge of 0 isn't plain r²SCAN's, whose self-interaction tends to spread a carrier. The trapped electron's energy is taken from its orbital, as calculated in the same structure without that carrier. Not all of that study's levels are settled.", "At a charge of +1, it has 4 O at 2.20 Å, where Sr had 4 O at 2.40 Å.", "At a charge of −1 the extra electrons spread widely from each of the search's usual starting structures that settled in PBEsol, whose conduction band lies too low. So three distorted starting structures were relaxed again at a k-point where that band lies 0.78 eV higher. None gave a settled structure with those electrons localised in the gap. A DX centre isn't ruled out.", "A shallow level's depth isn't the hybrid's own, since the model takes its mass and permittivity from the study in r²SCAN. HSE06 often makes so wide a gap too narrow, by a few tenths of an eV or, in the widest, by over 2 eV, so levels may lie further from one edge or both than is given, and one just inside the true gap may be missed.", "The remaining notes are on the crystal's structure and ground state.", "The crystal lies 26 meV per atom above another structure of this formula, a measured one (COD 2002282) in space group Pnma."], "on_the_method": {"known_error": "This sort of defect wasn't checked systematically, but donors' levels deeper than 0.1 eV were 0.3 eV from measured ones on average, and anion vacancies' 0.5 eV."}}, "run_times": {"this_property": ["Our DFT code, r²SCAN single point (14 atoms, 4×4×4 k-mesh): 7 s on 4 vCPUs (AMD EPYC).", "Our DFT code, HSE06 single point with band energies (14 atoms, 3×3×3 k-mesh, bands at 1 k-point): 18 s on 16 vCPUs (AMD EPYC).", "Our DFT code, r²SCAN single point with band energies (14 atoms, 5×5×5 k-mesh, bands at 4 k-points): 9 s on 4 vCPUs (AMD EPYC).", "Our DFT code, r²SCAN DFPT Γ-point phonons, permittivity and Born charges with their ground state (14 atoms, 4×4×4 k-mesh, further k-points of its own for the field's response): 29 s on 16 vCPUs (AMD EPYC).", "pydefect, finite-size charge corrections, 13 runs: 2 to 3 s each on 4 vCPUs, summing to 27 s.", "Its runs, timed or not, include those on the perfect crystal, and the semilocal search for the defect's structures."]}}